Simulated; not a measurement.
{"formula": "LaGeBO5", "space_group": "P3_1", "property": "point defect", "of": {"defect": "Ge on La's site"}, "method": {"name": "HSE06 supercell at one k-point, with the atoms held where r²SCAN left them after a search in PBEsol, and corrected for its size", "program": "VASP 6.6.1, with our DFT code for the band gap and the permittivities, and pydefect 0.10.1 for the correction"}, "notes": ["Charges from +1 to −1 were calculated, in a supercell of 72 atoms whose images lie 9.8 Å apart. There, at one mean-value k-point, away from Γ, VASP relaxed eleven defect structures with PBEsol, and then, with r²SCAN, the best at each charge that the defect held. A relaxation stops, often at its first step in the second functional, once it is predicted to gain under 4 meV more in the first or 8 meV in the second, and that gain is counted. One that runs out of steps may have up to 50 meV left. The size correction (after Kumagai and Oba) uses a static permittivity of 11.3 to 11.8 by axis.", "Only the nearest neighbours are listed, so longer bonds may be left out.", "The remaining notes are on the crystal's structure and ground state.", "The gap in r²SCAN is typically 20 to 30% too narrow, by our tests."], "caution": "Some of these results are doubtful; see the notes after them.", "structure": {"cell": {"a": 7.016, "c": 6.866}, "sites": [["La", "3a", 0.0017, 0.412, 0], ["Ge", "3a", 0.4207, 0.006, 0.167], ["B", "3a", 0.0144, 0.8992, 0.9736], ["O", "3a", 0.0137, 0.0571, 0.11], ["O", "3a", 0.1394, 0.6126, 0.6728], ["O", "3a", 0.1549, 0.3479, 0.3452], ["O", "3a", 0.3266, 0.1419, 0.3257], ["O", "3a", 0.5478, 0.3897, 0.6564]], "relaxed_in": "r²SCAN", "starting_structure": "a measured one from the Crystallography Open Database"}, "values": {"host_band_gap_eV": 6.09, "stable_charges": [1, -1], "transition_levels": [{"charges": "+1/-1", "above_valence_band_eV": 1.97, "below_conduction_band_eV": 4.12}]}, "ground_state": {"method": "r²SCAN", "program": "our DFT code", "energy_above_hull_meV_per_atom": 0, "magnetic_order": "none"}, "notes_on_the_results": {"notes": ["VASP then ran HSE06 on three of the defect's structures and on the perfect cell, with the atoms held. Those are the states that were stable in r²SCAN or might become so, and the hybrid hasn't tested any other charge. The valence-band top is the perfect cell's highest level, moved by r²SCAN's step from its k-point to the true top, and the gap of 6.1 eV is HSE06's by our DFT code.", "As the Fermi level rises through the gap, the defect's charge goes from +1 to −1. (+1/−1) lies 1.97 eV above the valence-band top and 4.12 eV below the conduction-band bottom. It takes more than one electron at once (negative U), and there the charge 0 lies 0.32 eV higher.", "Counting from the valence-band top, the study from r²SCAN's energies, in the same gap, has (+1/−1) at 2.01 eV.", "At a charge of +1, it has 5 O at 1.86 to 2.04 Å, where La had 9 O at 2.41 to 2.73 Å (of which 4 O are now 3.23 to 3.66 Å away), and lies 1.0 Å off the site, and one O atom has moved 0.8 Å towards the defect's site. At a charge of −1, it has 4 O at 1.93 to 2.91 Å, where La had 9 O at 2.41 to 2.73 Å (of which 5 O are now 2.93 to 3.21 Å away), and lies 0.6 Å off the site.", "Much of the conduction-band bottom lies on La, whose 4f levels r²SCAN misplaces, so the defect's levels are less sure than usual.", "HSE06 often makes so wide a gap too narrow, by a few tenths of an eV or, in the widest, by over 2 eV, so levels may lie further from one edge or both than is given, and one just inside the true gap may be missed."], "on_the_method": {"known_error": "This sort of defect wasn't checked systematically, but donors' levels deeper than 0.1 eV were 0.3 eV from measured ones on average, and anion vacancies' 0.5 eV."}}, "run_times": {"this_property": ["Our DFT code, r²SCAN single point (24 atoms, 4×4×4 k-mesh): 19 s on 4 vCPUs (Intel Xeon 6975P-C).", "Our DFT code, HSE06 single point with band energies (24 atoms, 18 k-points, bands at 2 k-points): 72 s on 16 vCPUs (AMD EPYC).", "Our DFT code, r²SCAN single point with band energies (24 atoms, 80 k-points, bands at 4 k-points): 22 s on 4 vCPUs (AMD EPYC).", "Our DFT code, r²SCAN DFPT Γ-point phonons, permittivity and Born charges with their ground state (24 atoms, 4×4×4 k-mesh, further k-points of its own for the field's response): 65 s on 16 vCPUs (AMD EPYC).", "pydefect, finite-size charge corrections, 12 runs: 2 to 3 s each on 4 vCPUs, summing to 27 s.", "Its runs, timed or not, include those on the perfect crystal, and the semilocal search for the defect's structures."]}}